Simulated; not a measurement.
{"formula": "CsAu", "space_group": "Pm-3m", "property": "Seebeck coefficient against doping and temperature", "of": {"carriers": "holes"}, "method": {"name": "Boltzmann equation at a constant relaxation time, on r²SCAN's bands with spin–orbit coupling", "program": "The DFT code and BoltzTraP2 26.3.1", "known_error": "In our only tests with gaps over 1 eV in r²SCAN, on three oxides and TiCoSb, whose gaps reach 2.2 eV, it fell short of all 14 measured coefficients, typically by a third."}, "notes": ["BoltzTraP2 interpolated the bands from 119 k-points that symmetry leaves distinct, and misses further points near the edges by about 1 meV.", "Each mass is that of one parabolic band with as many holes and the same conductivity or Seebeck coefficient.", "While one sign of carrier conducts, the coefficient depends on how the relaxation time changes with energy, and not on its length. The second set of values has scattering in proportion to the density of states, which in doped crystals missed measurements by more, nearly always falling short, and sometimes had the wrong sign.", "The highest power factor is sought among the dopings of 10¹⁷ to 10²¹ per cm³ that give the coefficient the carriers' own sign, and leave the Fermi level within 0.5 eV of the gap.", "Doping only moves the Fermi level in the static crystal's bands, which is crude at 10²¹ per cm³. Phonon drag and polarons are left out, and whether the crystal can be so doped or so heated isn't calculated.", "The remaining notes are on the crystal's structure and ground state.", "A real form can lie above another if it is made at high pressure or temperature. DFT can also misrank two forms, as r²SCAN puts rutile above anatase, and hcp Co above bcc.", "In an intermetallic compound, boride, carbide or silicide of a transition metal, the gap in r²SCAN can be too wide as well as too narrow."], "caution": "Some of these results are doubtful; see the notes after them.", "values": {"net_doping_per_cm3": [1e+18, 1e+19, 1e+20, 1e+21], "seebeck_coefficient_microvolt_per_K": {"300 K": [298, 126, 36, null], "600 K": [392, 205, 72, null], "900 K": [453, 261, 106, null]}, "seebeck_coefficient_with_scattering_by_density_of_states_microvolt_per_K": {"300 K": [245, 81, 5, null], "600 K": [331, 145, 17, null], "900 K": [384, 192, 36, null]}, "conductivity_over_relaxation_time_1e18_per_ohm_m_s": {"300 K": [0.12, 1.1, 7.7, null], "600 K": [0.1, 1.0, 7.3, null], "900 K": [0.091, 0.87, 6.7, null]}, "undoped_seebeck_coefficient_microvolt_per_K": {"900 K": -79}, "undoped_seebeck_coefficient_with_scattering_by_density_of_states_microvolt_per_K": {"900 K": 462}, "undoped_conductivity_over_relaxation_time_1e18_per_ohm_m_s": {"900 K": 0.0016}, "undoped_carriers_of_each_sign_per_cm3": {"900 K": 8800000000000000.0}, "fermi_level_below_the_valence_band_top_eV": {"300 K": [-0.02, 0.06, 0.28, null], "600 K": [-0.11, 0.03, 0.26, null], "900 K": [-0.22, -0.03, 0.24, null]}, "conductivity_mass_in_electron_masses": {"300 K": [0.24, 0.25, 0.37, null], "600 K": [0.27, 0.28, 0.39, null], "900 K": [0.31, 0.32, 0.42, null]}, "seebeck_mass_in_electron_masses": {"300 K": [0.22, 0.22, 0.26, null], "600 K": [0.23, 0.23, 0.27, null], "900 K": [0.24, 0.25, 0.28, null]}, "highest_power_factor_over_relaxation_time_1e10_W_per_m_K2_s": {"300 K": 1.8, "600 K": 4.6, "900 K": 8.0}, "doping_at_that_power_factor_per_cm3": {"300 K": 9e+18, "600 K": 3e+19, "900 K": 5e+19}, "seebeck_coefficient_at_that_power_factor_microvolt_per_K": {"300 K": 135, "600 K": 141, "900 K": 144}, "gap_of_these_bands_eV": 1.29}, "structure": {"cell": {"a": 4.274}, "sites": [["Cs", "1a", 0, 0, 0], ["Au", "1b", 0.5, 0.5, 0.5]], "relaxed_in": "r²SCAN", "starting_structure": "a measured one from the Crystallography Open Database"}, "ground_state": {"method": "r²SCAN", "program": "dft", "energy_above_hull_meV_per_atom": 6, "magnetic_order": "none"}, "notes_on_the_results": {"notes": ["The bands have a gap of 1.29 eV, against a gap of 1.32 eV without spin–orbit coupling.", "Within 0.3 eV of their top, the valence bands have maxima at R (one valley). Valleys with a barrier of under 15 meV between them count as one.", "The undoped values hang on the gap, and the coefficient above all on the assumption that electrons and holes have the same relaxation time. At 900 K the two sets disagree even in its sign, so the bands alone don't settle it. At 900 K they hold only for a perfect crystal, since a real one's defects can outnumber so few carriers. At 300 and 600 K the gap is too wide for the sums to give them.", "A null Seebeck coefficient at one doping is where the Fermi level would lie over 0.5 eV beyond the gap, which wasn't calculated.", "The remaining notes are on the crystal's structure and ground state.", "The crystal lies 6 meV per atom above another structure of this formula, one from Alexandria in space group Cmcm."]}, "run_times": {"this_property": ["r²SCAN+SOC single point with band energies, 4 runs (2 atoms, 108 k-points): from 5 s (bands at 36 k-points) to 10 s (bands at 61 k-points) on 4 vCPUs (Intel Xeon), summing to 29 s.", "BoltzTraP2, band interpolation and Boltzmann transport (2 atoms, 4 bands, 119 irreducible k-points): 9 s on 4 vCPUs (AMD EPYC).", "BoltzTraP2, band interpolation and search for valleys (2 atoms, 4 bands, 119 irreducible k-points): 7 s on 4 vCPUs (AMD EPYC).", "Together these used 3.0 vCPU-minutes."]}}